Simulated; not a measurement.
{"material": "A free film of tetragonal (P4₂/nmc) Hf0.5Zr0.5O2 with (112) faces, 8 layers of cations thick, at its crystal's own lattice, with 1 × (3 O replaced by 2 N) on each face of the cell", "series": ["A free film of tetragonal (P4₂/nmc) Hf0.5Zr0.5O2 with (112) faces, 8 layers of cations thick, at its crystal's own lattice, with both faces ended alike. What changes is the ending.", "A free film of a compound in the phase tetragonal (P4₂/nmc) with (112) faces, 8 layers of cations thick, at its crystal's own lattice, with 1 × (3 O replaced by 2 N) on each face of the cell. What changes is the compound.", "A free film of Hf0.5Zr0.5O2 with faces that come from the fluorite cube's {110}, 8 layers of cations thick, at its crystal's own lattice, with 1 × (3 O replaced by 2 N) on each face of the cell. What changes is the phase and its face."], "method": "Plane-wave PAW DFT in VASP 6.6.1, with static nuclei and a 600 eV cutoff, on a neutral periodic film of Hf8Zr8O26N4 with 14 Å of vacuum and a dipole correction. It was cut from the crystal's r²SCAN+rVV10 structure (indexed on a cell of 3.580, 3.580 and 5.181 Å at 90.0°, 90.0° and 90.0°), with a face of 5.062 × 7.243 Å at 90.0°. Hf and Zr fill alternate planes, which cross the film. Energies are on a 2×1 k-mesh that is shifted off Γ. Levels are on a 2×2 one with Γ, which can miss a band's edge, and so are HSE06's energies, as differences from r²SCAN+rVV10's. One-shot HSE06 is HSE06's energy and levels on r²SCAN+rVV10's orbitals, without self-consistency. There is no vibrational energy, substrate or electrode. The learned potential PET-MAD, with an electrostatic term of ours, relaxed 590 arrangements of a face on 1 cut of the crystal, with the inside held, and then 56 whole films. It also relaxed 7 starts made from the forms that like films take at another thickness or strain, in a smaller cell or in a like compound, or from its own with Hf and Zr exchanged. With steps from PET-MAD, r²SCAN+rVV10 relaxed 2 structures, and this is the lowest that keeps the phase. The others ended -0.70 eV from it. No larger cell was searched, and no other phase unless this film or a like one fell into it. Every atom was free, with no symmetry. The other functionals' values are single points on that structure and on its crystal's. By our own marks, a film keeps its phase if at most a twentieth of its middle layers' bonds break, as few are new, and as vectors they lie within 0.3 Å of the crystal's on average, and keep 40% of the differences between their lengths. A bond that moves by over 1.2 Å counts as broken.", "known_errors": ["We have no measured energy for this sort of ending.", "The crystals' ionisation energies in HSE06, one-shot or self-consistent, against 9 from photoemission on oxides and GaN: 7% off on average (our mark is 10%), and 3 are too large in size; the changes between them are 71% off (mark 50%), and 24 of 27 go the right way. This missed our marks.", "A search with twice the effort, from another seed, found a lower form, by over 0.02 J/m², in 3 of 34 films with an ending or moved ions that keep their phase. The largest gain was 0.09 J/m², or 8% of their mean surface energy.", "The records give the forms so found, but a film with no such start may have missed as much.", "In PBEsol, Quantum ESPRESSO's energies for each area differ from VASP's by 1.1% on average, in 82 of our bare films.", "On average over the 306 of our bare Hf0.5Zr0.5O2 films that had both, one-shot HSE06 differs from self-consistent HSE06 by 0.2% in the energy for each area, +0.05 eV (+0.6%) in the ionisation energy and +0.13 eV (+2.4%) in the gap."], "doubts": ["Some of these results are doubtful; see the notes after them."], "thickness_at_the_crystal's_density_nm": 1.45, "r²SCAN+rVV10_phase": "Of the 96 bonds that its middle has as cut, it has broken 2, and it has made 0 new. As vectors they lie 0.26 Å from the crystal's, and have 94% of the differences between their lengths. The coordination there is 6.5. So it keeps its phase. It is only metastable, as another film that was found lies 0.70 eV a cell (44 meV per cation) lower in r²SCAN+rVV10, at the same lattice. Of the 96 bonds that that one's middle has as cut, it has broken 16, and it has made 0 new. As vectors they lie 0.49 Å from the crystal's, and have 138% of the differences between their lengths. The coordination there is 6.2. So it has left its phase, as it was cut. Of the compound's crystals that we calculated, each turned and strained to fit, the nearest to its middle is tetragonal (P4₂/nmc), with the atoms a root-mean-square 0.36 Å off, and the next is non-polar orthorhombic (Pbcn), at 0.37 Å. That is no close fit.", "energies": {"about": "The film's energy over that of its crystal and the gases, for the area of its two faces, so it's their mean. The cell takes up 4 NH3 and gives off 6 H2O, as free molecules at 0 K.", "surface_energy_J_per_m2": {"r²SCAN+rVV10": 3.918, "r²SCAN": 3.625, "PBEsol": 3.319, "LDA": 3.729, "one-shot HSE06": 3.309, "HSE06": 3.309, "spread_as_percent_of_the_main_value": 16}, "the_compound's_usual_phase": "monoclinic (P2₁/c)", "the_film's_energy_over_that_phase's_crystal_and_the_gases_meV_per_cation": {"r²SCAN+rVV10": 1215.7, "r²SCAN": 1151.3, "PBEsol": 1056.3, "LDA": 1151.6, "one-shot HSE06": 1072.6, "HSE06": 1071.6}, "its_own_crystal's_part_of_that_meV_per_cation": {"r²SCAN+rVV10": 94.9, "r²SCAN": 114.1, "PBEsol": 106.6, "LDA": 84.7, "one-shot HSE06": 125.9, "HSE06": 124.8}, "coverage": "2.73 × (3 O replaced by 2 N) per nm²", "energy_of_the_change_from_the_bare_film_eV": {"for": "each (3 O replaced by 2 N)", "r²SCAN+rVV10": 4.906, "r²SCAN": 4.808, "PBEsol": 4.355, "LDA": 4.792, "one-shot HSE06": 4.39, "HSE06": 4.385, "methods_agree_on_the_sign": "yes"}}, "r²SCAN+rVV10_stress": {"about": "The film's stress beyond its crystal's, as the mean of its two faces. It's positive where a face would shrink, and x is along the cell's first axis.", "surface_stress_N_per_m": {"xx": -3.89, "yy": 4.87, "xy": -0.28}}, "levels_eV": {"the_top's_vacuum_over_the_bottom's": {"r²SCAN+rVV10": 0.08, "r²SCAN": 0.08, "PBEsol": 0.07, "LDA": 0.07, "HSE06": 0.08}, "about_the_edges": "Against the vacuum beside each face. The film's own edges are its last filled and first empty levels, wherever in the film they lie. The crystal's edges are those of the bulk, placed by the mean potential at the middle layers' cations, so they leave out surface states and confinement.", "the_film's_own_edges": {"r²SCAN+rVV10": {"top": {"ionisation_energy": 5.53, "electron_affinity": 1.81}, "bottom": {"ionisation_energy": 5.45, "electron_affinity": 1.73}, "gap": 3.72}, "one-shot HSE06": {"top": {"ionisation_energy": 6.06, "electron_affinity": 1.41}, "bottom": {"ionisation_energy": 5.98, "electron_affinity": 1.33}, "gap": 4.65}, "HSE06": {"top": {"ionisation_energy": 5.97, "electron_affinity": 1.43}, "bottom": {"ionisation_energy": 5.89, "electron_affinity": 1.36}, "gap": 4.54}}, "the_crystal's_edges": {"r²SCAN+rVV10": {"top": {"ionisation_energy": 6.3, "electron_affinity": 1.48}, "bottom": {"ionisation_energy": 6.22, "electron_affinity": 1.41}, "gap": 4.82}, "one-shot HSE06": {"top": {"ionisation_energy": 7.01, "electron_affinity": 0.97}, "bottom": {"ionisation_energy": 6.93, "electron_affinity": 0.89}, "gap": 6.04}, "HSE06": {"top": {"ionisation_energy": 6.89, "electron_affinity": 0.95}, "bottom": {"ionisation_energy": 6.82, "electron_affinity": 0.87}, "gap": 5.94}}}, "r²SCAN+rVV10_structure": {"about": "Coordinations are Hoppe's effective ones, with their weighted bond lengths. An anion's charge is Bader's, with its hydrogens'. A face's anions are those down to 1.2 Å under its outer layer of cations.", "space_group_within_0.05_A": "P1", "its_cut_leaves_two_like_faces": true, "the_crystal": {"coordination": 6.7, "bond_A": 2.15, "bader_charge_e": 2.68, "anions": ["8 O on 4 cations at 2.22 Å, -1.34 e"]}, "layers_of_cations_from_the_top": {"coordination": [4.8, 6.4, 6.7, 6.2, 6.2, 6.9, 6.4, 4.8], "bond_A": [2.065, 2.155, 2.163, 2.127, 2.126, 2.173, 2.153, 2.067], "bader_charge_e": [2.44, 2.58, 2.66, 2.67, 2.67, 2.66, 2.58, 2.44]}, "spacings_between_them_A": [1.411, 1.975, 1.797, 1.835, 1.792, 1.955, 1.423], "their_changes_from_the_crystal's_percent": [-22.1, 9.1, -0.7, 1.3, -1.0, 8.0, -21.4], "each_face's_anions_and_any_foreign_ones_inside": {"top": ["1 N on 3 cations at 2.13 Å, -1.75 e", "2 O on 3 cations at 2.10 Å, -1.32 e", "1 O on 4 cations at 2.25 Å, -1.36 e"], "bottom": ["1 N on 3 cations at 2.13 Å, -1.75 e", "2 O on 3 cations at 2.11 Å, -1.32 e", "1 O on 4 cations at 2.25 Å, -1.35 e"], "inside": ["2 N on 4 cations at 2.13 Å, -1.63 e"]}, "cell_A": [[5.062, 0.0, 0.0], [0.0, 7.243, 0.0], [0.0, 0.0, 27.2]], "fractional_positions": {"O": "0.6937 0.0765 0.7421; 0.1806 0.0714 0.7349; 0.2487 0.3697 0.6833; 0.2164 0.7968 0.6710; 0.7079 0.8703 0.6623; 0.2810 0.1029 0.6105; 0.7985 0.5921 0.6084; 0.2888 0.5443 0.5959; 0.8181 0.0629 0.5831; 0.2849 0.8401 0.5420; 0.7561 0.3557 0.5399; 0.7762 0.7841 0.5278; 0.2544 0.2975 0.5273; 0.2398 0.5907 0.4723; 0.7213 0.0958 0.4714; 0.7371 0.5318 0.4600; 0.2175 0.0388 0.4594; 0.6844 0.8238 0.4148; 0.2068 0.3329 0.4038; 0.6994 0.2889 0.3920; 0.2166 0.7875 0.3901; 0.7902 0.0202 0.3367; 0.2812 0.0906 0.3293; 0.2573 0.5083 0.3185; 0.3169 0.8059 0.2656; 0.8002 0.8036 0.2579", "N": "0.7737 0.5867 0.7318; 0.7361 0.2963 0.6616; 0.7684 0.5838 0.3388; 0.7278 0.3006 0.2677", "Zr": "0.9252 0.3146 0.7256; 0.5338 0.5737 0.6649; 0.0204 0.8278 0.5990; 0.5117 0.0756 0.5361; 0.9925 0.3109 0.4687; 0.4939 0.5574 0.3990; 0.0520 0.7932 0.3207; 0.5730 0.0356 0.2762", "Hf": "0.9236 0.8518 0.7225; 0.4444 0.0918 0.6795; 0.0008 0.3264 0.6002; 0.4980 0.5736 0.5310; 0.9805 0.8087 0.4634; 0.4733 0.0552 0.4013; 0.9643 0.3085 0.3358; 0.5736 0.5677 0.2757"}}, "notes_on_the_results": {"doubts": ["Any faces with which it leaves its phase are passed over, so its faces needn't be those that it has at other thicknesses.", "No barrier towards the lower film was calculated, so this one may only rest on a shoulder on the way there.", "The bare film leaves this phase, so the energy of the change from it includes that, and is only rough. "]}, "run_times": ["a crystal's r²SCAN+rVV10 relaxation in VASP, with steps from PET-MAD, 5 runs (12 to 24 atoms): 246 to 776 s each on 16 vCPUs (AMD EPYC, Intel Xeon).", "a search of the faces with the learned potential PET-MAD, 5 runs (46 to 48 atoms): 234 to 358 s each on 16 vCPUs (AMD EPYC, Intel Xeon).", "a film's r²SCAN+rVV10 relaxation in VASP, with steps from PET-MAD, 16 runs (46 to 48 atoms): 244 to 2,304 s each on 16 vCPUs (AMD EPYC, Intel Xeon).", "relaxations with the learned potential PET-MAD, 6 runs (46 to 48 atoms): 48 to 135 s each on 8 vCPUs (AMD EPYC, Intel Xeon).", "a film's single points in VASP, in r²SCAN+rVV10, r²SCAN, PBEsol and the LDA, with Bader's charges by critic2, 2 runs (46 to 48 atoms): 567 to 714 s each on 16 vCPUs (AMD EPYC).", "a film's one-shot HSE06 single point in VASP, after one in r²SCAN+rVV10, 2 runs (46 to 48 atoms): 950 to 1,096 s each on 16 vCPUs (Intel Xeon).", "a film's HSE06 single point in VASP, after one in r²SCAN+rVV10, 2 runs (46 to 48 atoms): 4,397 to 5,262 s each on 32 vCPUs (AMD EPYC).", "a crystal's single points in VASP, in r²SCAN+rVV10, r²SCAN, PBEsol and the LDA, with Bader's charges by critic2 (12 atoms): 160 s on 8 vCPUs (Intel Xeon).", "a crystal's one-shot HSE06 single point in VASP, after one in r²SCAN+rVV10, 3 runs (12 atoms): 203 to 254 s each on 8 vCPUs (AMD EPYC).", "a crystal's HSE06 single point in VASP, after one in r²SCAN+rVV10, 3 runs (12 atoms): 899 to 1,123 s each on 32 vCPUs (AMD EPYC).", "a crystal's single points in VASP, in r²SCAN+rVV10, r²SCAN, PBEsol and the LDA, with Bader's charges by critic2, 2 runs (12 atoms): 192 to 322 s each on 16 vCPUs (AMD EPYC).", "a molecule's r²SCAN+rVV10 relaxation in VASP, and its single points in the other functionals, 2 runs (3 to 4 atoms): 344 to 457 s each on 16 vCPUs (AMD EPYC, Intel Xeon)."]}